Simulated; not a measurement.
{"formula": "Ca11SnSb9", "space_group": "Iba2", "property": "Mössbauer parameters", "of": {"nucleus": "119Sn"}, "method": {"name": "r²SCAN+rVV10", "program": "dft", "known_error": "In our tests its isomer shifts missed 27 measured ones by 0.12 mm/s on average, and its splittings were typically a quarter off, and too large for tin(II)."}, "notes": ["The parameters are for atoms at rest. Velocities are for the γ ray of 23.87 keV. The splitting has the sign of eQVzz, for the excited level's tabulated quadrupole moment Q of −132 mb (Stone, IAEA, INDC(NDS)-0833, 2021).", "The isomer shift is against CaSnO₃ or SnO₂, from the density at the nucleus by a straight line that is fitted to the measured shifts of 27 sites. How well it ranks similar crystals hasn't been tested.", "Spin–orbit coupling is left out, which can move the gradients at and beside Sn and Sb. In our tests it moved some heavy elements' by next to nothing, and Bi's in Bi₂Se₃ by over half."], "structure": {"cell": {"a": 11.898, "b": 12.504, "c": 16.731}, "sites": [["Ca", "4a", 0, 0, 0], ["Ca", "8c", 0.0727, 0.2779, 0.027], ["Ca", "8c", 0.0815, 0.271, 0.3432], ["Ca", "8c", 0.1665, 0.1766, 0.6848], ["Ca", "8c", 0.1827, 0.4468, 0.554], ["Ca", "8c", 0.185, 0.4433, 0.8144], ["Sn", "4a", 0, 0, 0.2937], ["Sb", "4b", 0, 0.5, 0.433], ["Sb", "8c", 0.0337, 0.3911, 0.1872], ["Sb", "8c", 0.1354, 0.1169, 0.1784], ["Sb", "8c", 0.1621, 0.1554, 0.8752], ["Sb", "8c", 0.175, 0.1755, 0.5017]], "relaxed_in": "r²SCAN+rVV10", "starting_structure": "a guess, made by putting other elements into another crystal's structure, and relaxing or resizing it with learned potentials"}, "values": {"sites": {"Sn": {"isomer_shift_mm_per_s": 2.52, "quadrupole_splitting_mm_per_s": -0.62, "Vzz_1e21_V_per_m2": 7.14, "asymmetry": 0.55, "Vzz_axis": "at 42° to its shortest bond (to Sb)"}}}, "ground_state": {"method": "r²SCAN+rVV10", "program": "dft", "energy_above_hull_meV_per_atom": 2, "magnetic_order": "none"}, "notes_on_the_results": {"notes": ["By Löwdin's projections, Sn's valence shell holds 1.56 s and 2.55 p electrons, of which the p orbital along the axis of Vzz holds 0.79 electrons, and the two across it 0.88 each on average. These counts move charge from anions to cations, so they compare only between sites with like neighbours, and to about 0.03 electron. In our tests an imbalance of under 0.2 electron followed the gradient poorly. In a few test crystals an s electron was worth about +3.6 mm/s of shift, and a p electron −0.4.", "The remaining notes are on the crystal's structure and ground state.", "The ground state's Fermi level lies about 0.1 eV above a gap of about 0.7 eV, with 2 electrons between them for every 42 atoms."]}, "run_times": {"this_property": ["r²SCAN+rVV10 single point with electric field gradients, 2 runs (42 atoms): 53 s (48 k-points) and 1.8 min (96 k-points) on 16 vCPUs (AMD EPYC).", "r²SCAN+rVV10 single point (42 atoms, 72 k-points): 1.8 min on 16 vCPUs (AMD EPYC).", "Together these used 71 vCPU-minutes."]}}